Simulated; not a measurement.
{"formula": "CaMgPtSn", "space_group": "Cmc2_1", "property": "electric field gradients and quadrupole couplings", "method": {"name": "r²SCAN", "program": "dft", "known_error": "These runs use's own PAW data, which differ from the ground state's."}, "notes": ["The gradients are for atoms at rest. Vzz is the tensor's principal value of largest size. A coupling is the size of eQVzz/h, for the isotope's tabulated quadrupole moment Q (Stone, IAEA, INDC(NDS)-0833, 2021).", "Spin–orbit coupling is left out, which can move the gradients at and beside Pt and Sn. In our tests it moved some heavy elements' by next to nothing, and Bi's in Bi₂Se₃ by over half.", "We haven't compared a gradient at Pt with measurement, so the known error doesn't cover it."], "caution": "Some of these results are doubtful; see the notes after them.", "values": {"sites": {"Ca": {"Vzz_1e21_V_per_m2": 3.41, "asymmetry": 0.91, "isotope": "43Ca", "quadrupole_coupling_size_MHz": 3.37, "highest_NQR_line_MHz": 0.658}, "Mg": {"Vzz_1e21_V_per_m2": 1.35, "asymmetry": 0.04, "isotope": "25Mg", "quadrupole_coupling_size_MHz": 6.51, "highest_NQR_line_MHz": 1.95}, "Pt": {"Vzz_1e21_V_per_m2": 26.8, "asymmetry": 0.04, "Vzz_axis": "at 37° to its shortest bond (to Mg)"}, "Sn": {"Vzz_1e21_V_per_m2": -5.0, "asymmetry": 0.82}}}, "structure": {"cell": {"a": 4.422, "b": 10.315, "c": 7.779}, "sites": [["Ca", "4a", 0, 0.0629, 0], ["Mg", "4a", 0, 0.3412, 0.1944], ["Pt", "4a", 0, 0.2212, 0.5044], ["Sn", "4a", 0, 0.3571, 0.8038]], "relaxed_in": "r²SCAN", "starting_structure": "a calculated one from the Open Quantum Materials Database"}, "ground_state": {"method": "r²SCAN", "program": "dft", "energy_above_hull_meV_per_atom": 0, "magnetic_order": "none"}, "notes_on_the_results": {"notes": ["Among the atoms of Pt, Vzz lies along 2 different directions.", "By Löwdin's projections in the DFT code, Pt's d orbitals hold 9.26 electrons, and dxy + dx²−y² − (dxz + dyz)/2 − dz² is −0.07, with z along the axis of Vzz. These counts move charge from anions to cations, so they compare only between sites with like neighbours, and to about 0.03 electron. A positive imbalance makes Vzz more positive, but uneven p orbitals, which aren't counted, often outweigh it.", "The gradient at Pt is what is left of large parts that cancel.", "At Ca, Mg and Sn, a coarser mesh of k-points may change the gradient by up to a quarter, or by 0.04 × 10²¹ V/m² where it is small.", "Where the asymmetry is near 1, Vzz's sign and axis say little."]}, "run_times": {"this_property": ["r²SCAN single point with electric field gradients (8 atoms, 2,240 k-points): 3.0 min on 4 vCPUs (Intel Xeon).", "r²SCAN single point with electric field gradients on a coarser k-mesh as a check (8 atoms, 1,024 k-points): 64 s on 4 vCPUs (Intel Xeon).", "r²SCAN single point (8 atoms, 540 k-points): 43 s on 4 vCPUs (AMD EPYC).", "Together these used 19 vCPU-minutes."]}}